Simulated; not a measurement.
{"formula": "Mg0.875Mn0.125Te", "space_group": "P6_3mc", "property": "random alloy", "of": {"alloy": "Mg1-xMnxTe", "x": 0.125}, "method": {"name": "r²SCAN+rVV10 on a special quasirandom cell of 64 atoms, at 0 K and without the entropy of mixing; the gap is HSE06's without spin–orbit coupling, from that cell's highest filled level to its lowest empty one", "program": "The DFT code, and icet 4.0 for the arrangement", "known_error": "In our tests on eight chalcogenides of divalent manganese, HSE06 missed the measured gap by 0.3 eV on average, and was about 1 eV too narrow in the one oxide."}, "notes": ["The gap is that of one small arrangement, whose outermost levels may lie on a few atoms, so it can differ in a larger cell.", "The cell's spins were started in the antiferromagnetic order that was found for MnTe. No other start was tried, so a lower state may exist, and a real alloy's spins may be disordered. The mixing energy is taken from each end member's own lowest state, which for MgTe has no moments.", "Without a U, r²SCAN's gap in a compound with moments on an open d shell can be several times too narrow, or missing.", "r²SCAN+rVV10 can choose the wrong magnetic order for an end member, or give one to a crystal that really has none.", "Spin–orbit coupling is left out, which may narrow the gap.", "The cell holds only 4 Mn atoms, so it is a rough stand-in for a random alloy.", "The distances are means over each shared site's 4 nearest atoms.", "The formation energy is relative to hcp Mg, antiferromagnetic δ-Mn (lower in r²SCAN+rVV10 than its usual form) and trigonal Te."], "values": {"band_gap_eV": 3.3, "mixing_energy_meV_per_atom": 2.9, "interaction_parameter_eV_per_shared_site": 0.054, "formation_energy_eV_per_atom": -0.965, "net_spin_moment_μB_per_atom": 0.0, "mean_sizes_of_spin_moments_in_atomic_spheres_μB": {"Mn": 4.41}, "density_g_per_cm3": 3.9, "volume_Å3_per_atom": 33.14, "volume_above_vegards_law_percent": 0.1, "mean_nearest_neighbour_distances_Å": {"Mg–Te": 2.79, "Mn–Te": 2.74}}, "structure": {"cell": {"a": 4.545, "c": 7.412}, "sites": [[{"Mg": 0.875, "Mn": 0.125}, "2b", "1/3", "2/3", 0], ["Te", "2b", "1/3", "2/3", 0.3758]], "relaxed_in": "r²SCAN+rVV10", "starting_structure": "one between the relaxed MgTe and MnTe, both begun in the structure of MgTe, which is a measured one from the Crystallography Open Database"}, "ground_state": {"method": "r²SCAN+rVV10", "program": "dft", "energy_above_hull_meV_per_atom": 7}, "notes_on_the_results": {"notes": ["Among measured and predicted phases the hull is of MgTe (P6_3mc) and MnTe (P4/nmm), and lies 4 meV per atom below the end members in this structure, from which the mixing energy is taken.", "The search for the arrangement kept half of the Mn atoms on the sites of each direction of spin, as a random alloy has them on average.", "The structure is the supercell's average, in MgTe's symmetry, and the atoms lie up to 0.06 Å from its sites. A learned potential took the relaxation's first steps, and DFT finished it.", "The MnTe on the hull lies 12 meV per atom below its usual form, which is in space group P6_3/mmc (COD 1537607)."]}, "run_times": {"this_property": ["r²SCAN+rVV10 single point, 3 runs (4 atoms): from 4 s (75 k-points) to 5 s (320 k-points) on 4 vCPUs (Intel Xeon 6975P-C), summing to 14 s.", "r²SCAN+rVV10 single point (64 atoms, 3×3×3 k-mesh, spin-polarised): 4.2 min on 16 vCPUs (Intel Xeon).", "r²SCAN+rVV10 relaxation (4 atoms, 75 k-points, 4 steps): 7 s on 4 vCPUs (AMD EPYC 9R45).", "r²SCAN+rVV10 relaxation (64 atoms, 8 k-points, spin-polarised, 4 steps): 4.5 min on 16 vCPUs (Intel Xeon).", "r²SCAN+rVV10 single point with band energies, 2 runs (4 atoms, 75 k-points): 4 s (bands at 3 k-points) and 14 s (bands at 60 k-points) on 4 vCPUs (Intel Xeon).", "r²SCAN+rVV10 single point with band energies, 2 runs (64 atoms, 3×3×3 k-mesh, spin-polarised): 23 min (bands at 14 k-points) and 35 min (bands at 71 k-points) on 16 vCPUs (Intel Xeon).", "r²SCAN+rVV10+SOC single point with band energies (4 atoms, 75 k-points, bands at 9 k-points): 8 s on 4 vCPUs (Intel Xeon 6975P-C).", "r²SCAN+rVV10+SOC single point with band energies (4 atoms, 75 k-points, with a search for the band edges over many further k-points): 5 s on 16 vCPUs (AMD EPYC).", "The learned potential PET-OMat, first guess at the structure, which DFT may not use (4 atoms): 8 s on 4 vCPUs (AMD EPYC).", "r²SCAN+rVV10 single point, 11 runs (spin-polarised): from 8 s (4 atoms, 100 k-points) to 36 s (8 atoms, 160 k-points) on 4 vCPUs (Intel Xeon), summing to 3.4 min.", "r²SCAN+rVV10 relaxation (4 atoms, 196 k-points, spin-polarised, 5 steps): 20 s on 4 vCPUs (Intel Xeon).", "r²SCAN+rVV10 relaxation (8 atoms, 54 k-points, spin-polarised, 5 steps): 6 s on 16 vCPUs (AMD EPYC).", "r²SCAN+rVV10 single point with band energies, 2 runs (8 atoms, 160 k-points, spin-polarised): 6 s (bands at 20 k-points) and 21 s (bands at 69 k-points) on 16 vCPUs.", "The learned potential PET-OMat, relaxations of the shaken end members, with the choice of their supercell (64 atoms): 32 s on 4 vCPUs (AMD EPYC).", "icet and the learned potential PET-OMat, search for a special quasirandom structure, and its relaxation to start DFT from, 2 runs (64 atoms): 34 to 44 s each on 4 vCPUs (AMD EPYC).", "HSE06 single point with band energies (64 atoms, 4 k-points, bands at 1 k-point, spin-polarised): 8.1 min on 32 vCPUs (Intel Xeon).", "Together these used 23 vCPU-hours.", "Of these, the runs added for a random alloy's supercell (methods run: r²SCAN+rVV10, a learned potential, HSE06) used 23 vCPU-hours.", "A calculation may also rest on runs that weren't added for it.", "Its runs, timed or not, include those on its pure end members."]}}